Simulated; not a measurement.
{"formula": "Sr5Bi2O2", "space_group": "P4/mmm", "property": "surface energy and band edges", "of": {"face": "(1 0 2)", "termination": "half a plane of Sr, with Sr at 0.21 Å and Sr at 1.57 Å beneath it as cut"}, "method": {"name": "r²SCAN+rVV10 on a slab, with HSE06 for the band edges that are marked so", "program": "dft", "known_error": "In our tests on ten faces, ionisation energies were on average 0.4 eV off in HSE06 and 0.8 in r²SCAN, and up to 1.1 and 1.7 too low (MgO), and seven faces' affinities 0.3 and 0.4 eV off on average, and up to 0.9 and 1.2; the surface energy is untested."}, "notes": ["The band edges are the crystal's own, and leave out the face's states in the gap.", "The cut leaves half of one plane on each side, and a face that ends in a whole plane can have very different values.", "The cut breaks 13.9 Sr–Bi (3.36 to 3.77 Å) and 4.2 Sr–O (2.41 to 2.56 Å) bonds per nm², for the two new faces together.", "The slab is bare and stoichiometric. A learned potential (PET-OMat) chose its cut and starting positions, from which r²SCAN+rVV10 relaxed it, with its middle held. A reconstruction may have been missed.", "The remaining notes are on the crystal's structure and ground state.", "The ground state's two gaps alone don't show whether spin–orbit coupling has inverted the bands.", "Without spin–orbit coupling, the gap in r²SCAN+rVV10 of a compound of Pb, Bi or Po can be far wider than the real one, as it is in PbTe and Bi₂Te₃.", "With spin–orbit coupling a gap in r²SCAN+rVV10 is usually too narrow, unless the bands are inverted, so it needn't be nearer the real one than the gap without."], "caution": "Some of these results are doubtful; see the notes after them.", "values": {"surface_energy_J_per_m2": 0.79, "ionisation_energy_eV": 2.18, "electron_affinity_eV": 1.23, "ionisation_energy_hse06_eV": 2.22, "electron_affinity_hse06_eV": 1.03, "gap_at_face_eV": 0.46, "empty_surface_states_below_conduction_bottom_eV": 0.49, "tensile_surface_stress_averaged_over_directions_N_per_m": 0.4, "outer_atoms_move_out_from_slab_middle_A": {"Sr": -0.31}}, "structure": {"cell": {"a": 5.063, "c": 10.015}, "sites": [["Sr", "1a", 0, 0, 0], ["Sr", "4i", 0, 0.5, 0.2794], ["Bi", "1c", 0.5, 0.5, 0], ["Bi", "1d", 0.5, 0.5, 0.5], ["O", "2g", 0, 0, 0.2404]], "relaxed_in": "r²SCAN+rVV10", "starting_structure": "a calculated one from the Alexandria database", "slab": {"atoms": 90, "thickness_A": 17.8, "surface_cell": {"a": 10.13, "b": 14.24, "gamma": 90.0}}}, "ground_state": {"method": "r²SCAN+rVV10", "program": "dft", "energy_above_hull_meV_per_atom": 61, "magnetic_order": "none"}, "notes_on_the_results": {"notes": ["The values leave out spin–orbit coupling, which takes the crystal's gap from 0.96 to 0.45 eV, and can move both band edges. If it inverts the bands, the real face may have states that cross the gap."]}, "run_times": {"this_property": ["The learned potential PET-OMat, first guess at the structure, which DFT may not use (9 atoms): 9 s on 4 vCPUs (AMD EPYC).", "The learned potential PET-OMat, screening and relaxations of candidate slabs, 4 runs (at most 128 atoms): from 37 s (1 face) to 6.3 min (12 faces) on 16 vCPUs (AMD EPYC), summing to 8.3 min.", "r²SCAN+rVV10 single point, 14 runs: from 11 s (9 atoms, 836 k-points) to 2.0 min (45 atoms, 44 k-points, cell with vacuum) on 16 vCPUs, summing to 10 min.", "r²SCAN+rVV10 single point, 3 runs: from 13 s (9 atoms, 126 k-points) to 28 s (18 atoms, 4×4×4 k-mesh) on 4 vCPUs, summing to 54 s.", "r²SCAN+rVV10 single point, 6 runs: from 14 s (9 atoms, 120 k-points) to 2.8 min (54 atoms, 6 k-points, cell with vacuum) on 4 vCPUs, summing to 6.6 min.", "r²SCAN+rVV10 single point (18 atoms, 72 k-points): 11 s on 16 vCPUs (AMD EPYC).", "r²SCAN+rVV10 relaxation in a fixed cell, 2 runs (54 atoms, 6 k-points, cell with vacuum): 46 s (5 steps) and 66 s (6 steps) on 16 vCPUs (AMD EPYC).", "r²SCAN+rVV10 relaxation in a fixed cell, 4 runs (cell with vacuum): from 37 s (36 atoms, 16 k-points, 4 steps) to 1.9 min (90 atoms, 6 k-points, 7 steps) on 16 vCPUs (AMD EPYC), summing to 5.0 min.", "r²SCAN+rVV10 single point with band energies, 3 runs (cell with vacuum): from 45 s (54 atoms, 16 k-points, bands at 10 k-points) to 2.8 min (90 atoms, 6 k-points, bands at 12 k-points) on 16 vCPUs (AMD EPYC), summing to 6.2 min.", "r²SCAN+rVV10 single point with band energies (9 atoms, 64 k-points, bands at 1 k-point): 9 s on 4 vCPUs (AMD EPYC).", "HSE06 single point (9 atoms, 64 k-points): 14 s on 16 vCPUs (AMD EPYC).", "HSE06 single point, 3 runs (cell with vacuum): from 1.7 min (36 atoms, 9 k-points) to 3.4 min (54 atoms, 4 k-points) on 16 vCPUs (AMD EPYC), summing to 6.9 min.", "Together these used 11 vCPU-hours.", "These runs were for 6 cuts of its faces together."]}}